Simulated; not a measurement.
{"formula": "LiTlHg2I6", "space_group": "R-3", "property": "orbital make-up of the electronic states", "method": {"name": "r²SCAN+rVV10, with Löwdin's projections of the states", "program": "our DFT code", "known_error": "In our tests on 61 crystals, our DFT code and VASP agreed within 0.05 eV on a centre and 1 point on a share nine times in ten, but another choice of orbitals often changes a share by 10 to 60% of itself, and typically moves a centre by 0.1 eV, or by 0.3 for an early metal's d and 0.7 for a metal's p."}, "notes": ["Our DFT code projects the states on free atoms' orbitals, made orthogonal by Löwdin's method, and our own script averages over energy, so counts and shares are approximate.", "A shell's centre is the mean energy of the middle 80% of its filled states, over all its element's atoms, and its marks are the means around their 10% and 90% points. Its count includes its share of the bonds, so a formally empty shell has one too.", "Energies are from the valence-band top, and states are counted down to −17 eV. A shell may have gaps between its marks, so its centre is a mean and needn't be a level. Weight in a distant band can pull a mark far out, and the centre too.", "The shares of the highest filled and the lowest empty state are means over any states that are degenerate with them. Those within 0.3 eV can differ, since a flatter band nearby can outweigh that state.", "These states are calculated without spin–orbit coupling, which would split Hg 5d, I 5p and Tl 6p.", "The remaining notes are on the crystal's structure and ground state.", "Without spin–orbit coupling, the gap in r²SCAN+rVV10 of a halide of Tl or Pb is typically about 10% too narrow."], "caution": "Some of these results are doubtful; see the notes after them.", "values": {"filled_shells": {"Tl 6s": {"electrons_per_atom": 2.0, "centre_eV": -3.77, "lower_mark_eV": -4.9, "upper_mark_eV": -0.2}, "Tl 6p": {"electrons_per_atom": 1.0, "centre_eV": null, "lower_mark_eV": null, "upper_mark_eV": -1.1}, "Hg 5d": {"electrons_per_atom": 10.0, "centre_eV": -6.43, "lower_mark_eV": -6.6, "upper_mark_eV": -5.8}, "I 5p": {"electrons_per_atom": 5.4, "centre_eV": -1.59, "lower_mark_eV": -3.7, "upper_mark_eV": -0.6}}, "shares_within_0.3_eV_of_the_valence_band_top_percent": {"I 5p": 76, "Tl 6s": 20, "Hg 5d": 2, "the rest": 2}, "shares_within_0.3_eV_of_the_conduction_band_bottom_percent": {"I 5p": 44, "Tl 6p": 4, "Hg 5d": 1, "the rest": 51}, "shares_of_the_highest_filled_state_percent": {"I 5p": 77, "Tl 6s": 21, "Hg 5d": 2, "the rest": 1}, "shares_of_the_lowest_empty_state_percent": {"I 5p": 33, "Tl 6p": 15, "Hg 5d": 1, "the rest": 52}}, "structure": {"cell": {"a": 7.911, "c": 21.952}, "sites": [["Li", "3a", 0, 0, 0], ["Tl", "3b", 0, 0, 0.5], ["Hg", "6c", 0, 0, 0.2571], ["I", "18f", 0.0073, 0.3044, 0.9208]], "relaxed_in": "r²SCAN+rVV10", "starting_structure": "a calculated one from the Alexandria database"}, "ground_state": {"method": "r²SCAN+rVV10", "program": "our DFT code", "energy_above_hull_meV_per_atom": 52, "magnetic_order": "none"}, "notes_on_the_results": {"notes": ["Part of Tl 6p lies far down, among the s bands, which pull its lower mark down to −12.1 eV, and can pull its centre too, which comes out at −3.79 eV, so neither is given as a value.", "The rest of the states lies in shells that aren't named, such as most elements' outer s, or in no orbital, as between the atoms. At the conduction-band bottom it is so large that the named shells are a poor description. Most metals' empty p shells aren't projected on, so their neighbours' counts and shares take in part of that weight."]}, "run_times": {"this_property": ["Our DFT code, r²SCAN+rVV10 single point with density of states (10 atoms, 4×4×4 k-mesh, 9×9×9 k-mesh for the density of states): 38 s on 16 vCPUs (Intel Xeon)."]}}